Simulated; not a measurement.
{"film": "amorphous Sc₂O₃", "gas": "N₂", "method": "Plane-wave PAW DFT in VASP 6.6.1, at Γ, in fixed periodic cells with one neutral molecule or atom of the gas. The learned potential PET-MAD-S 1.6, with D3, proposed the sites and paths, and chose the optimiser's steps. Any structure here was then relaxed on r²SCAN+rVV10's own forces, with a cutoff of 400 eV and VASP's standard PAW datasets for most non-metals. Those settings also gave the vibrations, and leave multiple bonds such as N₂'s about 1% too long. Energies are single points at those structures, with more accurate datasets and a cutoff of 600 eV, in r²SCAN+rVV10, rev-vdW-DF2, PBE0-D3(BJ) and r²SCAN. The last lacks long-range dispersion, and any of them may prefer another site or path than the first's. Spin is assumed to be absent. Energies have no zero-point or thermal term, unless they say so.", "cells": "The film is modelled by 6 periodic cells, with no surface, which were chosen from 11 for a low energy and a wide gap. First the learned potential PET-MAD-S 1.6 quenched them from the melt at a median of about 300 K/ps, with springs to keep hot anions from pairing. r²SCAN, in an earlier build of our DFT code, then aged each by keeping whichever of over 100 local disturbances lowered it, and r²SCAN+rVV10 relaxed it to zero stress. This case tried 5 of them, with their atoms relaxed again in VASP.", "check_against_measurements": "This case has no verdict of its own. r²SCAN+rVV10's medians, with zero-point energy, were compared with measurements by marks that were set beforehand. Plain, melt-quenched amorphous SiO₂ passes, against silica glass. For He, Ne, H₂, O₂, Ar and N₂ the barriers to diffusion are off by 0.11 eV (14%) on average, and the permeabilities, at 200 to 1,000 °C, by a factor of 5. With Kr too, the permeabilities' activation energies are off by 0.16 eV (19%). Ar's barriers are too high, and O₂'s and N₂'s too low. SiO₂ of ordinary density that was built by bond switching is too open: its permeabilities are about 30 times too high, and their activation energies just miss their mark of 25%. A looser set of four barriers to diffusion, whose real films may differ from these cells, is off by 44%, and misses its mark of 35%. He's in amorphous ZrSiO₄ is within 1%, and water's is too low by under 10% in SiO₂ and by about a quarter in porous SiCOH, but H₂'s in hydrogenated carbon is six times too high. Against membranes that probably have pores or defects, with no mark, the activation energies of He and H₂ in SiC:H are six to eight times too high, and in the most methylated SiCOH, He's is about 20% too high and CO₂'s a third of the measured one. So a deposited film may pass a gas far more easily than these cells do.", "known_errors": "These are of the barrier to permeation in r²SCAN+rVV10, with percentages of the values' mean size. A case's cells scatter by 0.42 eV (37%) on average, as a standard deviation, so a median of five is itself rough. In cells of 22 films, nearly all of light elements, eight k-points or single points in a second code (our DFT code) each moved it by under 0.01 eV (under 1%) on average. Relaxing at the final settings moved it by 0.02 eV (1%), mostly through one cell that fell by a fifth. In the learned potential, eight copies of the cell with one molecule lowered it by 0.04 eV (3%) on average, and by up to 0.12 eV, in the 20 that converged. A harder search from another seed gave the same value, to 0.03 eV, in 24 of 28 cells, a lower one in two, a higher one in one, and no path in one. ", "film_alone": {"atoms_in_a_cell": {"O": 63, "Sc": 42}, "density_g_per_cm3": 3.84, "median_gap_at_Γ_eV": {"r²SCAN+rVV10": 4.22, "rev-vdW-DF2": 3.73, "PBE0-D3(BJ)": 6.22, "r²SCAN": 4.23}}, "definitions": "A cell's path is the lowest that was found on which the gas can go on without end, in any one direction, through the periodic film. A window is a narrow place between two voids, and a top is a maximum of the energy along a path. The barrier to permeation is the highest top's energy minus the free gas's, and is negative where the whole path lies below that. The barrier to diffusion is that top's energy minus the cell's lowest site's, for a gas that has come to equilibrium among the sites. The gas has to stay whole, with no new covalent bond, though it may bind to a metal's ion, and H₂O, NH₃, HF and H₂ to any cation. Nothing here includes pinholes, cracks, grain boundaries, pores wider than a cell or transport after a reaction, any of which can carry far more in a real film. The potential searched the windows, dropping any hop in which the gas reacts, and it alone shows that a path joins up. DFT converged those of its tops that could be the highest, and their rivals, and then relaxed to both sides of the highest. A ring is a loop of the film's bonds at that top. The gas is followed in straight lines from the top to the minima on both sides, and may cross the smallest ring well before or after the top, which counts only if that ring is still whole. A larger ring is also named if one was found around the gas at the top. A top's lowest vibration is taken for the one along the path, and is left out. The gas's vibrations are harmonic, with the film held. One whose force constant is negative or under 0.05 eV/Å² is listed as soft, and is raised to that wherever it's used. The film's strain energy is that of its atoms as they stand, with the gas taken away, minus the relaxed film's. Two of the film's atoms count as bonded up to 0.33 Å beyond their covalent radii's sum, but not a metal to a metal, Si or Ge, nor two cations that only share an edge. A bond is listed as broken or made only if their distance also changes by more than 0.5 Å.", "cells_with_a_value": 5, "doubts": ["Some of these results are doubtful; see the notes after them."], "median_barrier_to_permeation_eV": {"r²SCAN+rVV10": 4.13, "rev-vdW-DF2": 4.13, "PBE0-D3(BJ)": 4.41, "r²SCAN": 4.49}, "methods_with_dispersion_agree_on_that": {"on_the_sign": true, "spread_eV": 0.28, "as_a_percent_of_r²SCAN+rVV10's": 7}, "median_barrier_to_diffusion_eV": {"r²SCAN+rVV10": 2.89, "rev-vdW-DF2": 2.8, "PBE0-D3(BJ)": 2.85, "r²SCAN": 2.86}, "r²SCAN+rVV10's_medians_with_the_gas's_zero-point_energy_eV": {"permeation": 4.19, "diffusion": 2.87}, "rough_permeability": {"about": "By transition-state theory at each cell's highest top alone: (kT/h) × (q_top/q_gas) × exp(−E/kT) × L²/(3V) ÷ RT. E is the barrier to permeation with no zero-point energy, L the path's repeat and V the cell's volume. q_top is the partition function of the gas's vibrations there, less the lowest, and q_gas the free ideal gas's in a unit volume, both from the bottoms of their wells. Every method takes r²SCAN+rVV10's vibrations. For a dilute gas, the flux through a film is this times the difference in pressure, divided by the thickness. It leaves out other paths and tops, tunnelling, the film's own motion and any change in the film on heating. It's therefore uncertain by a power of ten at best, and by many where the barrier is high, the film is cold or the cells differ.", "median_log10_of_mol_per_m_s_Pa": {"25 °C": {"r²SCAN+rVV10": -86.5, "rev-vdW-DF2": -86.7, "PBE0-D3(BJ)": -90.9, "r²SCAN": -92.3}, "200 °C": {"r²SCAN+rVV10": -60.4, "rev-vdW-DF2": -60.5, "PBE0-D3(BJ)": -63.0, "r²SCAN": -63.9}, "400 °C": {"r²SCAN+rVV10": -47.1, "rev-vdW-DF2": -47.2, "PBE0-D3(BJ)": -48.9, "r²SCAN": -49.5}}, "r²SCAN+rVV10's_in_each_cell": {"25 °C": [-94.2, -109.1, -86.5, -81.9, -86.2], "200 °C": [-65.2, -74.7, -60.4, -57.4, -60.0], "400 °C": [-50.4, -57.2, -47.1, -44.9, -46.7]}}, "by_cell": {"cell 1": {"search": "The potential tried 71 windows and relaxed 171 hops among 106 sites, in 82,219 force calls. The path repeats after 11.0 Å. DFT was run at 3 of its 16 tops, and at 1 of rival paths.", "highest_top": {"energy_above_the_free_gas_eV": {"r²SCAN+rVV10": 4.59, "rev-vdW-DF2": 4.62, "PBE0-D3(BJ)": 4.67, "r²SCAN": 4.92}, "r²SCAN+rVV10": {"it_is": "a converged saddle", "zero-point_energy_above_the_free_gas's_eV": 0.06, "gas's_wavenumbers_per_cm": [190, 290, 340, 430, 2230], "gas's_bonds_Å": [1.133], "nearest_contacts_Å": "N···O 2.22, N···O 2.25, N···Sc 2.31, N···Sc 2.49, N···O 2.51, N···Sc 2.55", "gas's_Bader_charge": -0.28, "from_its_centre_to_the_untouched_film's_nearest_atom_Å": 1.63, "film's_largest_move_Å": "O 0.97", "film's_strain_energy_eV": 2.76, "part_of_that_which_stays_once_the_film_is_relaxed_without_the_gas_eV": 0.37, "film's_bonds_changed": {"broken": {"Sc–O": 8}, "made": {"Sc–O": 5}}, "gas's_atoms_from_its_centre_Å": "N -0.18 -0.01 0.54; N 0.18 0.01 -0.54", "film's_atoms_within_4_Å_of_that_centre": "O -0.11 2.19 0.88; Sc -2.38 -0.19 -0.15; O -1.44 -0.80 -1.87; Sc 1.79 1.39 1.14; O 2.37 -0.60 0.72; O 0.55 -2.47 -0.34; Sc 1.10 -1.99 1.59; Sc 2.22 -1.38 -1.18; O -2.25 -1.67 1.35; O -2.43 1.53 -1.46; Sc -1.06 3.00 -0.84; O 1.92 0.18 -2.68; Sc -0.60 -2.52 -2.28; O 1.78 0.47 2.95; O 2.58 2.26 -0.70; Sc -1.82 2.33 2.07; O -3.32 0.90 1.33; O 0.07 -1.99 3.33"}}, "barrier_to_diffusion_eV": {"r²SCAN+rVV10": 2.79, "rev-vdW-DF2": 2.72, "PBE0-D3(BJ)": 2.82, "r²SCAN": 2.75}, "the_step_across_that_top_in_r²SCAN+rVV10": {"gas's_move_Å": 3.8, "film's_largest_move_Å": 2.1, "smallest_ring_found_that_the_gas_passes_through": "Sc₅O₅", "top_above_the_minima_on_its_two_sides,_at_the_relaxations'_settings_eV": [2.82, 1.32]}}, "cell 2": {"search": "The potential tried 70 windows and relaxed 232 hops among 103 sites, in 95,347 force calls. The path repeats after 10.7 Å. DFT was run at 1 of its 14 tops, and at 1 of rival paths.", "highest_top": {"energy_above_the_free_gas_eV": {"r²SCAN+rVV10": 5.45, "rev-vdW-DF2": 5.39, "PBE0-D3(BJ)": 5.68, "r²SCAN": 5.8}, "r²SCAN+rVV10": {"it_is": "a converged saddle", "zero-point_energy_above_the_free_gas's_eV": 0.08, "gas's_wavenumbers_per_cm": [290, 360, 450, 460, 2190], "gas's_bonds_Å": [1.137], "nearest_contacts_Å": "N···O 2.10, N···O 2.25, N···Sc 2.25, N···O 2.31, N···O 2.36, N···Sc 2.40", "gas's_Bader_charge": -0.3, "from_its_centre_to_the_untouched_film's_nearest_atom_Å": 1.6, "film's_largest_move_Å": "O 0.77", "film's_strain_energy_eV": 2.7, "film's_bonds_changed": {"broken": {"Sc–O": 2}}, "gas's_atoms_from_its_centre_Å": "N -0.44 0.35 -0.10; N 0.44 -0.35 0.10", "film's_atoms_within_4_Å_of_that_centre": "O -2.03 -0.82 0.63; O 0.93 -0.14 -2.08; Sc -0.90 0.91 2.03; Sc 1.18 1.64 -1.31; O 0.68 2.25 0.58; O 0.86 0.08 2.38; Sc -1.19 -2.12 -0.76; O 2.77 0.67 -0.36; O -1.90 -0.63 -2.11; O 0.68 -2.84 -0.54; Sc 2.15 -1.54 -1.51; Sc 2.34 1.23 1.59; Sc -3.16 0.44 -0.59; O -0.42 2.05 -2.63; O -2.45 2.11 1.25; Sc -0.34 0.08 -3.58; O -1.90 -0.38 3.32; O 0.27 -2.70 2.75; Sc 1.96 -1.55 3.07"}}, "barrier_to_diffusion_eV": {"r²SCAN+rVV10": 3.33, "rev-vdW-DF2": 3.22, "PBE0-D3(BJ)": 3.26, "r²SCAN": 3.3}, "the_step_across_that_top_in_r²SCAN+rVV10": {"gas's_move_Å": 3.7, "film's_largest_move_Å": 0.9, "smallest_ring_found_that_the_gas_passes_through": "Sc₄O₄", "top_above_the_minima_on_its_two_sides,_at_the_relaxations'_settings_eV": [2.4, 1.37]}}, "cell 3": {"search": "The potential tried 71 windows and relaxed 157 hops among 79 sites, in 72,809 force calls. The path repeats after 10.7 Å. DFT was run at 4 of its 9 tops, and at 0 of rival paths.", "highest_top": {"energy_above_the_free_gas_eV": {"r²SCAN+rVV10": 4.12, "rev-vdW-DF2": 4.13, "PBE0-D3(BJ)": 4.25, "r²SCAN": 4.45}, "r²SCAN+rVV10": {"it_is": "a converged saddle", "zero-point_energy_above_the_free_gas's_eV": 0.07, "gas's_wavenumbers_per_cm": [270, 290, 390, 410, 2260], "gas's_bonds_Å": [1.129], "nearest_contacts_Å": "N···O 2.15, N···O 2.23, N···Sc 2.24, N···O 2.35, N···Sc 2.52, N···Sc 2.55", "gas's_Bader_charge": -0.33, "from_its_centre_to_the_untouched_film's_nearest_atom_Å": 1.62, "film's_largest_move_Å": "O 1.53", "film's_strain_energy_eV": 1.99, "film's_bonds_changed": {"broken": {"Sc–O": 3}, "made": {"Sc–O": 2}}, "gas's_atoms_from_its_centre_Å": "N 0.06 0.17 0.53; N -0.06 -0.17 -0.53", "film's_atoms_within_4_Å_of_that_centre": "O -1.54 1.21 -1.24; O 2.19 0.85 0.61; O -1.62 -1.83 0.09; Sc -0.18 2.54 -0.43; Sc 2.38 -0.70 -0.81; O 1.58 -1.87 0.96; Sc -2.67 -0.10 -0.09; Sc 1.18 -0.40 2.39; Sc 0.07 -2.84 -0.12; O 0.97 1.95 -1.98; Sc -0.33 0.52 -2.98; O 1.54 -0.42 -2.75; O -0.62 2.74 1.50; O -2.58 -0.04 1.95; O 1.72 -2.68 -1.44; Sc -1.82 -2.12 2.18; O -0.09 0.91 3.44; O -0.01 -1.75 3.32; Sc -1.87 1.82 2.71; Sc 2.73 2.45 -0.85"}}, "barrier_to_diffusion_eV": {"r²SCAN+rVV10": 3.07, "rev-vdW-DF2": 2.98, "PBE0-D3(BJ)": 2.95, "r²SCAN": 3.02}, "the_step_across_that_top_in_r²SCAN+rVV10": {"gas's_move_Å": 1.3, "film's_largest_move_Å": 1.6, "smallest_ring_found_that_the_gas_passes_through": "Sc₅O₅", "top_above_the_minima_on_its_two_sides,_at_the_relaxations'_settings_eV": [0.62, 0.06]}}, "cell 4": {"search": "The potential tried 70 windows and relaxed 157 hops among 102 sites, in 82,057 force calls. The path repeats after 10.8 Å. DFT was run at 5 of its 10 tops, and at 0 of rival paths.", "highest_top": {"energy_above_the_free_gas_eV": {"r²SCAN+rVV10": 3.88, "rev-vdW-DF2": 3.89, "PBE0-D3(BJ)": 4.1, "r²SCAN": 4.23}, "r²SCAN+rVV10": {"it_is": "a converged saddle", "zero-point_energy_above_the_free_gas's_eV": 0.06, "gas's_wavenumbers_per_cm": [200, 230, 310, 370, 2330], "gas's_bonds_Å": [1.123], "nearest_contacts_Å": "N···O 2.25, N···O 2.38, N···Sc 2.49, N···O 2.50, N···Sc 2.51, N···O 2.53", "gas's_Bader_charge": -0.2, "from_its_centre_to_the_untouched_film's_nearest_atom_Å": 1.25, "film's_largest_move_Å": "Sc 1.68", "film's_strain_energy_eV": 2.26, "part_of_that_which_stays_once_the_film_is_relaxed_without_the_gas_eV": 1.2, "film's_bonds_changed": {"broken": {"Sc–O": 8}, "made": {"Sc–O": 7}}, "gas's_atoms_from_its_centre_Å": "N 0.06 0.14 -0.54; N -0.06 -0.14 0.54", "film's_atoms_within_4_Å_of_that_centre": "O -2.16 -0.01 -0.88; O 2.29 0.19 0.77; Sc 1.87 -1.61 -0.17; O -0.50 2.54 0.05; Sc 1.06 1.91 1.46; O 0.12 -2.24 -1.40; O -1.40 -2.22 0.90; Sc -2.38 -0.57 1.31; Sc -1.27 -1.07 -2.61; O 2.53 -0.62 -1.83; O 0.12 0.77 3.13; Sc -2.09 1.98 -1.50; Sc 3.05 1.21 -0.94; O 2.25 2.84 0.04; O -2.77 1.26 2.05; O 1.62 1.97 -2.65; Sc -1.64 -3.33 -0.72; O -1.56 0.85 -3.34; Sc 0.82 3.46 -1.31; O 2.12 -2.86 1.40"}}, "barrier_to_diffusion_eV": {"r²SCAN+rVV10": 2.89, "rev-vdW-DF2": 2.8, "PBE0-D3(BJ)": 2.85, "r²SCAN": 2.86}, "the_step_across_that_top_in_r²SCAN+rVV10": {"gas's_move_Å": 2.4, "film's_largest_move_Å": 0.9, "smallest_ring_found_that_the_gas_passes_through": "Sc₄O₄", "top_above_the_minima_on_its_two_sides,_at_the_relaxations'_settings_eV": [0.47, 0.16]}}, "cell 5": {"search": "The potential tried 70 windows and relaxed 172 hops among 101 sites, in 77,792 force calls. The path repeats after 15.0 Å. DFT was run at 6 of its 19 tops, and at 0 of rival paths.", "highest_top": {"energy_above_the_free_gas_eV": {"r²SCAN+rVV10": 4.13, "rev-vdW-DF2": 4.11, "PBE0-D3(BJ)": 4.41, "r²SCAN": 4.49}, "r²SCAN+rVV10": {"it_is": "a converged saddle", "zero-point_energy_above_the_free_gas's_eV": 0.07, "gas's_wavenumbers_per_cm": [230, 290, 330, 430, 2320], "gas's_bonds_Å": [1.123], "nearest_contacts_Å": "N···Sc 2.19, N···Sc 2.26, N···O 2.28, N···O 2.38, N···O 2.44, N···Sc 2.49", "gas's_Bader_charge": -0.24, "from_its_centre_to_the_untouched_film's_nearest_atom_Å": 0.56, "film's_largest_move_Å": "O 2.01", "film's_strain_energy_eV": 2.69, "part_of_that_which_stays_once_the_film_is_relaxed_without_the_gas_eV": 0.2, "film's_bonds_changed": {"broken": {"Sc–O": 3}, "made": {"Sc–O": 5}}, "gas's_atoms_from_its_centre_Å": "N 0.45 -0.24 -0.23; N -0.45 0.24 0.23", "film's_atoms_within_4_Å_of_that_centre": "O -1.69 0.45 -1.68; O 1.71 0.21 1.74; Sc 1.30 -1.73 1.24; Sc -1.14 -1.57 -1.61; Sc -1.92 1.84 -0.03; O -0.28 -2.66 0.07; O 1.80 0.91 -1.91; O -0.28 2.88 0.85; Sc 1.64 2.28 1.49; O 2.32 -2.15 -0.56; Sc 0.08 1.41 -2.92; O 0.11 -1.77 2.75; O -0.20 -0.63 -3.42; O -3.08 -1.61 -0.66; O -2.49 -0.65 2.44; Sc 3.02 -0.68 -1.75; O -1.27 2.88 -1.67; Sc 0.70 0.00 3.61; O -2.66 2.22 1.83; O 0.17 -2.99 -2.58"}}, "barrier_to_diffusion_eV": {"r²SCAN+rVV10": 2.28, "rev-vdW-DF2": 2.17, "PBE0-D3(BJ)": 2.32, "r²SCAN": 2.27}, "the_step_across_that_top_in_r²SCAN+rVV10": {"gas's_move_Å": 2.5, "film's_largest_move_Å": 1.2, "smallest_ring_found_that_the_gas_passes_through": "Sc₄O₄", "top_above_the_minima_on_its_two_sides,_at_the_relaxations'_settings_eV": [0.23, 0.82]}}}, "notes_on_the_results": {"doubts": ["The gas broke up or bonded to the film in 53 of the learned potential's 1228 relaxations to a site. Those runs are left out. Many starts force it into tight places, so that share isn't a likelihood. Such a reaction could hold it more tightly, or carry it through in another form. A path also has to go round any hop in which it reacts, which can make the barrier far higher.", "The search in cell 1 stopped at its limit, so a lower path is more likely to have been missed there.", "The search in cell 2 stopped at its limit, so a lower path is more likely to have been missed there.", "At cell 3's highest top, the gas has taken 0.3 of an electron, so it's partly an ion, which semilocal functionals tend to favour.", "The search in cell 3 stopped at its limit, so a lower path is more likely to have been missed there.", "In cell 4, r²SCAN+rVV10 confirmed no saddle at 1 of the path's tops, and slid well aside and below the proposal there, so the value may be too low.", "The search in cell 4 stopped at its limit, so a lower path is more likely to have been missed there.", "The search in cell 5 stopped at its limit, so a lower path is more likely to have been missed there."]}, "run_times": ["r²SCAN+rVV10 relaxation and vibrations of the free gas, in VASP (2 atoms): 443 s on 16 vCPUs (Intel Xeon).", "single points in r²SCAN+rVV10, then rev-vdW-DF2, then r²SCAN, then PBE0-D3(BJ), in VASP, 16 runs (2 to 107 atoms): 156 to 7,983 s each on 16 vCPUs (AMD EPYC, Intel Xeon).", "r²SCAN+rVV10 relaxation of the film alone, in VASP, 14 runs (105 atoms): 303 to 2,318 s each on 16 vCPUs (AMD EPYC, Intel Xeon).", "the search for sites and paths with the learned potential PET-MAD-S 1.6, 5 runs (107 atoms): 8,111 to 12,641 s each on 16 vCPUs (AMD EPYC, Intel Xeon).", "r²SCAN+rVV10 relaxation of the gas at a site, in VASP, 13 runs (107 atoms): 389 to 1,029 s each on 16 vCPUs (AMD EPYC, Intel Xeon).", "r²SCAN+rVV10 search for the saddle at a top, in VASP, 21 runs (107 atoms): 726 to 4,283 s each on 16 vCPUs (AMD EPYC, Intel Xeon).", "r²SCAN+rVV10 relaxations from both sides of the highest top, in VASP, 5 runs (107 atoms): 1,886 to 4,330 s each on 16 vCPUs (AMD EPYC, Intel Xeon).", "single points in r²SCAN+rVV10, in VASP, 10 runs (105 atoms): 406 to 615 s each on 16 vCPUs (AMD EPYC, Intel Xeon).", "r²SCAN+rVV10 vibrations of the gas in the held film, in VASP, 10 runs (107 atoms): 964 to 2,005 s each on 16 vCPUs (AMD EPYC, Intel Xeon)."]}